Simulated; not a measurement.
{"formula": "Mg2FePt9", "space_group": "P4/mmm", "property": "electric field gradients and quadrupole couplings", "method": {"name": "r²SCAN", "program": "dft", "known_error": "These runs use the DFT code's usual PAW data, as the ground state did."}, "notes": ["The gradients are for atoms at rest. Vzz is the tensor's principal value of largest size. A coupling is the size of eQVzz/h, for the isotope's tabulated quadrupole moment Q (Stone, IAEA, INDC(NDS)-0833, 2021). A site's number counts its element's sites in the structure's order.", "Spin–orbit coupling is left out, which can move the gradients at and beside Pt. In our tests it moved some heavy elements' by next to nothing, and Bi's in Bi₂Se₃ by over half.", "The gradients are those of the magnetic state, whose order, uneven filling of the orbitals or slight distortion can give a site a gradient or an asymmetry that the structure's symmetry forbids. Where it makes a site's atoms differ, the largest is given. An NQR line leaves out the hyperfine field of that order, which would split it.", "The remaining notes are on the crystal's structure and ground state.", "r²SCAN puts the magnetic metals Cr, Fe and Co too low in energy beside many of their compounds, so one that has been made can seem unstable, most of all where that element is among its competing phases.", "r²SCAN can give a metal moments that are too large, or that the real one lacks, and can choose the wrong order."], "caution": "Some of these results are doubtful; see the notes after them.", "structure": {"cell": {"a": 3.916, "c": 11.725}, "sites": [["Mg", "2g", 0, 0, 0.3327], ["Fe", "1a", 0, 0, 0], ["Pt", "1c", 0.5, 0.5, 0], ["Pt", "2e", 0, 0.5, 0.5], ["Pt", "2h", 0.5, 0.5, 0.3318], ["Pt", "4i", 0, 0.5, 0.162]], "relaxed_in": "r²SCAN", "starting_structure": "a calculated one from the Alexandria database"}, "values": {"sites": {"Mg": {"Vzz_1e21_V_per_m2": 0.05, "asymmetry": 0.0, "isotope": "25Mg", "quadrupole_coupling_size_MHz": 0.236, "highest_NQR_line_MHz": 0.071}, "Fe": {"Vzz_1e21_V_per_m2": -0.12, "asymmetry": 0.0}, "Pt1": {"Vzz_1e21_V_per_m2": -6.28, "asymmetry": 0.0, "Vzz_axis": "along c"}, "Pt2": {"Vzz_1e21_V_per_m2": -7.77, "asymmetry": 0.01, "Vzz_axis": "at right angles to c"}, "Pt3": {"Vzz_1e21_V_per_m2": -7.88, "asymmetry": 0.0, "Vzz_axis": "along c"}, "Pt4": {"Vzz_1e21_V_per_m2": -6.41, "asymmetry": 0.04, "Vzz_axis": "at right angles to c"}}}, "ground_state": {"method": "r²SCAN", "program": "dft", "energy_above_hull_meV_per_atom": 1, "magnetic_order": "antiferromagnetic"}, "notes_on_the_results": {"notes": ["By Löwdin's projections in the DFT code, Pt2's d orbitals hold 9.09 electrons, and dxy + dx²−y² − (dxz + dyz)/2 − dz² is +0.15, with z along the axis of Vzz; Pt3's d orbitals hold 9.10 electrons, and dxy + dx²−y² − (dxz + dyz)/2 − dz² is +0.15, with z along the axis of Vzz; Pt4's d orbitals hold 9.04 electrons, and dxy + dx²−y² − (dxz + dyz)/2 − dz² is +0.10, with z along the axis of Vzz. These counts move charge from anions to cations, so they compare only between sites with like neighbours, and to about 0.03 electron. A positive imbalance makes Vzz more positive, but uneven p orbitals, which aren't counted, often outweigh it.", "The gradient at Pt1, Pt2, Pt3 and Pt4 is what is left of large parts that cancel.", "At Mg and Fe, a coarser mesh of k-points may change the gradient by up to a quarter, or by 0.04 × 10²¹ V/m² where it is small.", "We haven't compared a gradient at Pt1, Pt2, Pt3 and Pt4 with measurement, so the known error doesn't cover it."]}, "run_times": {"this_property": ["r²SCAN single point with electric field gradients (24 atoms, 512 k-points, spin-polarised): 4.8 min on 16 vCPUs (Intel Xeon).", "r²SCAN single point with electric field gradients on a coarser k-mesh as a check (24 atoms, 324 k-points, spin-polarised): 2.7 min on 16 vCPUs (Intel Xeon).", "r²SCAN single point (24 atoms, 324 k-points, spin-polarised): 98 s on 16 vCPUs (AMD EPYC).", "Together these used 2.4 vCPU-hours."]}}